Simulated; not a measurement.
{"formula": "PtGaCrO6", "space_group": "P4_2nm", "property": "surface energy and work function", "of": {"face": "(1 1 0)", "termination": "3 O, with Pt2Ga2Cr2O6 at 1.23 Å beneath it as cut"}, "method": {"name": "r²SCAN on a slab", "program": "dft", "known_error": "In our r²SCAN tests on four faces of Fe and Ni, work functions were 0.25 to 1.0 eV too low, and Fe's mean surface energy matched measurement; other magnets' are untested."}, "notes": ["The slab was started in the crystal's magnetic order, and no other was tried at the face.", "The surface stress is rough: in our test on one face of a metal, it went from 0.8 to 1.9 N/m with the mesh and the thickness.", "The moments are sizes, for each element's outermost atoms, however deep those lie. Each is within a sphere whose radius is about 0.4 of its atom's shortest bond, so a change in that bond at the face changes the value by that alone.", "The cut breaks 3.5 Cr–O (1.89 Å), 3.5 Ga–O (1.95 Å) and 3.5 Pt–O (1.95 Å) bonds per nm², for the two new faces together.", "The slab is bare and stoichiometric. A learned potential (PET-OMat) chose its cut and starting positions, from which r²SCAN relaxed it. A reconstruction may have been missed, and no other thickness was tried.", "The values leave out spin–orbit coupling.", "The remaining notes are on the crystal's structure and ground state.", "Without a U, r²SCAN can turn an insulating oxide or halide with moments into a metal.", "r²SCAN can give a metal moments that are too large, or that the real one lacks, and can choose the wrong order."], "structure": {"cell": {"a": 4.47, "c": 9.033}, "sites": [["Pt", "2a", 0, 0, 0], ["Ga", "2a", 0, 0, 0.3331], ["Cr", "2a", 0, 0, 0.6648], ["O", "4c", 0.1914, 0.1914, 0.8257], ["O", "4c", 0.1909, 0.1909, 0.5034], ["O", "4c", 0.2016, 0.2016, 0.1682]], "relaxed_in": "r²SCAN", "starting_structure": "a calculated one from the Alexandria database", "slab": {"atoms": 72, "thickness_A": 12.6, "surface_cell": {"a": 6.32, "b": 9.03, "gamma": 90.0}}}, "values": {"surface_energy_J_per_m2": 1.08, "work_function_eV": 6.51, "tensile_surface_stress_averaged_over_directions_N_per_m": 1.7, "outer_atoms_move_out_from_slab_middle_A": {"O": 0.02}, "moment_within_spheres_of_topmost_atoms_μB": {"Cr": {"least": 0.56, "greatest": 1.52}}, "their_moment_within_spheres_in_the_crystal_μB": {"Cr": 1.52}}, "ground_state": {"method": "r²SCAN", "program": "dft", "energy_above_hull_meV_per_atom": 37, "magnetic_order": "ferromagnetic"}, "notes_on_the_results": {"notes": ["The remaining notes are on the crystal's structure and ground state.", "Spin–orbit coupling takes the ground state's density of states at the Fermi level from 0.08 to 0.10 per eV per atom."]}, "run_times": {"this_property": ["The learned potential PET-OMat, first guess at the structure, which DFT may not use (18 atoms): 9 s on 4 vCPUs (AMD EPYC).", "The learned potential PET-OMat, screening and relaxations of candidate slabs, 4 runs: from 72 s (at most 96 atoms, 1 face) to 4.7 min (at most 96 atoms, 10 faces) on 16 vCPUs (AMD EPYC), summing to 11 min.", "r²SCAN relaxation in a fixed cell, 3 runs (spin-polarised, cell with vacuum): from 1.8 min (36 atoms, 81 k-points, 7 steps) to 4.6 min (54 atoms, 36 k-points, 13 steps) on 16 vCPUs (AMD EPYC), summing to 9.4 min.", "r²SCAN single point, 6 runs (spin-polarised): from 38 s (18 atoms, 1,352 k-points) to 4.3 min (54 atoms, 78 k-points, cell with vacuum) on 16 vCPUs, summing to 13 min.", "Together these used 9.0 vCPU-hours.", "These runs were for 3 cuts of its faces together."]}}